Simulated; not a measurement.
{"formula": "HfTi2Te4", "space_group": "C2/m", "property": "Bader charges", "method": {"name": "r²SCAN+rVV10, with Bader's analysis of the density", "program": "our DFT code", "known_error": "In our tests on over 100 crystals, our DFT code's and VASP's mean charges of an element differed by 0.01 e in the median, and by about 0.3 e at most, in perchlorates, where our DFT code's match a calculation with all the electrons."}, "notes": ["A Bader charge is not an oxidation state: in a salt it's usually smaller, and in an alloy it also counts how the atoms share the space.", "Our own script averages the atoms' charges, and gives any maximum of the density on a bond between two like atoms of a non-metal or metalloid to those atoms.", "Electrons between the atoms, as in an electride, count as an atom's unless the density has a maximum there.", "The values leave out spin–orbit coupling.", "The remaining notes are on the crystal's structure and ground state.", "r²SCAN+rVV10 can give a metal moments that are too large, or that the real one lacks, and can choose the wrong order."], "caution": "The crystal's structure or ground state is in some doubt; see the notes after the results.", "values": {"mean_charges_e": {"Hf": 1.53, "Ti": 1.32, "Te": -1.04}, "mean_basin_volumes_Å3": {"Hf": 15.6, "Ti": 12.1, "Te": 34.6}}, "structure": {"cell": {"a": 14.564, "b": 3.927, "c": 7.14, "beta": 119.22}, "sites": [["Hf", "2a", 0, 0, 0], ["Ti", "4i", 0.2459, 0, 0.1984], ["Te", "4i", 0.1119, 0, 0.7647], ["Te", "4i", 0.363, 0, 0.6891]], "relaxed_in": "r²SCAN+rVV10", "starting_structure": "a calculated one from the Alexandria database"}, "ground_state": {"method": "r²SCAN+rVV10", "program": "our DFT code", "energy_above_hull_meV_per_atom": 27, "magnetic_order": "ferromagnetic", "kind_of_order_is_decided_in_this_method": false}, "notes_on_the_results": {"notes": ["The remaining notes are on the crystal's structure and ground state.", "The magnetic order is undecided, since the lowest states are too close to rank with confidence."]}, "run_times": {"this_property": ["Our DFT code, r²SCAN+rVV10 single point with Bader charges (7 atoms, 640 k-points, spin-polarised): 67 s on 16 vCPUs (AMD EPYC)."]}}